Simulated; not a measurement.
{"material": "5 layers of MoS₂, stacked as AbA CaC AbA BaB AbA", "series": ["5 layers of MoS₂: the stacking changes"], "method": "Plane-wave PAW DFT in VASP, with static nuclei and a dipole correction, for a free-standing stack. It's relaxed in r²SCAN+rVV10 at 380 eV and 12×12 k-points, and again in each of rev-vdW-DF2, optB86b-vdW and LDA, on that method's own lattice. The lattice is the lone layer's. HSE06-D3(BJ) gives single points on the r²SCAN+rVV10 structures, at 350 eV and 6×6 k-points. Levels are generalised Kohn–Sham ones, on the mesh and the lines of symmetry, or for HSE06 on its mesh and at the main method's edges and valleys. Spin–orbit coupling is left out unless it's named, and starts with spin were tried in r²SCAN+rVV10. Each layer's type of structure is assumed, and it may never have been made in that form. The stacking is chosen, and keeps its threefold symmetry. It needn't be the lowest. The FFT grids are set by hand, so that compared runs share them, and VASP warns wherever one is under its accurate size.", "definitions": "A stacking's letters are its planes' sites from the bottom, with capitals for the anions and a space between layers. Two layers are parallel if the sites run the same way from the first plane of each to its second. The binding energy is against the layers alone on the same lattice, per area of one interface, and a spacing is between the facing planes of atoms. The potential's step is the electrostatic potential in the vacuum above less that below, and so is positive where the dipole points up. An electron's vacuum level is that much higher below than above. The polarisation is the dipole per area, which is ε₀ times the step. The moved electrons are those that cross the middle of a gap as the layers are put together.", "known_errors": ["Against measurements, r²SCAN+rVV10's mean absolute error, as a share of their mean, is 16% for the steps of BN's and four dichalcogenides' parallel stacks of 2 to 6 layers (chiefly Wang et al., arXiv:2108.07659, and Cao et al., arXiv:2407.20303; 14 values, mostly too low; 18% in changes between like cases, with 13 of 16 the right way; mark met); 0.3% for hexagonal layers' lattice constants, against their bulk crystals' (11 values, mostly too high; 2.2% in changes between like cases, with 53 of 53 the right way; mark met); 1.6% for the distances between layers' middles, against their bulk crystals' (13 values, mostly too high; 3.4% in changes between like cases, with 67 of 67 the right way; mark met). The marks are our own, and were set beforehand.", "r²SCAN+rVV10's steps are 10% off measured ones in bilayers and 20% in thicker stacks, for BN and dichalcogenides. It puts MoS₂'s above those of WS₂, MoSe₂ and WSe₂, where the one study of all four puts it lowest.", "The LDA has no long-range dispersion. Its binding energies in an early sample of bilayers differ from r²SCAN+rVV10's by 34% (144 cases, mostly below, and 50% at worst).", "Band edges and gaps weren't checked against measurements. These methods' gaps, HSE06's included, are usually under a free layer's quasiparticle gap."], "layers": [{"layer": "MoS₂", "structure": "trigonal prismatic (H)", "r²SCAN+rVV10": {"own_lattice_constant_A": 3.171, "strain_percent": 0.0, "size_of_its_own_step_V": 0.0}}], "each_layer_against_the_one_below": ["parallel", "parallel", "antiparallel", "antiparallel"], "lattice_constant_A": {"r²SCAN+rVV10": 3.171, "rev-vdW-DF2": 3.163, "optB86b-vdW": 3.161, "LDA": 3.12}, "binding_energy_meV_per_A2": {"r²SCAN+rVV10": 22.24, "LDA": 12.72}, "spacings_from_the_bottom_A": {"r²SCAN+rVV10": [3.099, 3.09, 3.11, 3.119], "rev-vdW-DF2": [3.018, 3.017, 3.04, 3.042], "optB86b-vdW": [3.038, 3.037, 3.058, 3.06], "LDA": [2.896, 2.898, 2.928, 2.926]}, "potential's_step_mV": {"r²SCAN+rVV10": -1.1, "rev-vdW-DF2": -0.1, "optB86b-vdW": -0.2, "LDA": 0.6, "HSE06-D3(BJ)": -1.1}, "methods_agree_on_its_sign": "too small to tell", "polarisation_pC_per_m": {"r²SCAN+rVV10": -0.01, "rev-vdW-DF2": -0.001, "optB86b-vdW": -0.002, "LDA": 0.005, "HSE06-D3(BJ)": -0.01}, "rise_of_the_mean_potential_at_the_atoms_from_each_layer_to_the_next_mV": {"r²SCAN+rVV10": [62.1, -55.8, -1.4, -7.5], "rev-vdW-DF2": [70.3, -62.1, -1.6, -8.7], "rev-vdW-DF2 with spin–orbit coupling": [70.1, -62.0, -1.7, -8.7], "optB86b-vdW": [65.3, -58.1, -1.6, -7.6], "LDA": [94.3, -81.6, -2.4, -12.9], "HSE06": [56.6, -51.3, -1.2, -6.5]}, "electrons_moved_up_across_each_gap_1e12_per_cm2": {"r²SCAN+rVV10": [-1.82, 1.8, -0.02, 0.07]}, "gap_eV": {"r²SCAN+rVV10": 1.094, "rev-vdW-DF2": 0.944, "rev-vdW-DF2 with spin–orbit coupling": 0.926, "optB86b-vdW": 0.978, "LDA": 0.813, "HSE06": 1.505}, "valence_and_conduction_edges_against_the_vacuum_above_eV": {"r²SCAN+rVV10": [-5.538, -4.444], "rev-vdW-DF2": [-5.553, -4.609], "rev-vdW-DF2 with spin–orbit coupling": [-5.55, -4.624], "optB86b-vdW": [-5.526, -4.548], "LDA": [-5.453, -4.64], "HSE06": [-5.775, -4.27]}, "their_places": {"r²SCAN+rVV10": ["Γ, with 5%, 23%, 39%, 27% and 6% on the layers from the bottom", "K, with 0%, 100%, 0%, 0% and 0% on the layers from the bottom"], "rev-vdW-DF2 with spin–orbit coupling": ["Γ, with 5%, 23%, 39%, 27% and 6% on the layers from the bottom", "0.53 of the way from Γ to K, with 10%, 34%, 30%, 18% and 7% on the layers from the bottom"], "HSE06": ["Γ, with 5%, 24%, 39%, 26% and 6% on the layers from the bottom", "K, with 0%, 100%, 0%, 0% and 0% on the layers from the bottom"]}, "r²SCAN+rVV10_structure": {"cell_A": [[2.7463, -1.5856, 0.0], [2.7463, 1.5856, 0.0], [0.0, 0.0, 43.0]], "fractional_positions": {"S": "0.0000 0.0000 0.1746; 0.0000 0.0000 0.2471; 0.6667 0.6667 0.3191; 0.6667 0.6667 0.3916; 0.0000 0.0000 0.4635; 0.0000 0.0000 0.5360; 0.3333 0.3333 0.6083; 0.3333 0.3333 0.6808; 0.0000 0.0000 0.7533; 0.0000 0.0000 0.8258", "Mo": "0.3333 0.3333 0.2108; 0.0000 0.0000 0.3554; 0.3333 0.3333 0.4997; 0.0000 0.0000 0.6445; 0.3333 0.3333 0.7896"}}, "run_times": ["r²SCAN+rVV10 relaxation in VASP, 3 runs (3 atoms): 91 to 119 s each on 8 vCPUs (AMD EPYC).", "r²SCAN+rVV10 relaxation in VASP (15 atoms): 845 s on 16 vCPUs (AMD EPYC).", "r²SCAN+rVV10 single point and bands in VASP (15 atoms): 266 s on 32 vCPUs (AMD EPYC).", "rev-vdW-DF2 relaxation in VASP, 3 runs (3 to 15 atoms): 71 to 553 s each on 8 vCPUs (AMD EPYC).", "rev-vdW-DF2 single point and bands in VASP (15 atoms): 196 s on 16 vCPUs (AMD EPYC).", "rev-vdW-DF2 single point and bands with spin–orbit coupling in VASP (15 atoms): 990 s on 32 vCPUs (AMD EPYC).", "optB86b-vdW relaxation in VASP, 3 runs (3 to 15 atoms): 59 to 937 s each on 8 vCPUs (AMD EPYC).", "optB86b-vdW single point and bands in VASP (15 atoms): 260 s on 16 vCPUs (AMD EPYC).", "LDA relaxation in VASP, 3 runs (3 to 15 atoms): 29 to 732 s each on 8 vCPUs (AMD EPYC).", "LDA single point and bands in VASP (15 atoms): 148 s on 16 vCPUs (Intel Xeon).", "r²SCAN+rVV10 single points with spin in VASP (15 atoms): 1,509 s on 16 vCPUs (AMD EPYC).", "r²SCAN+rVV10 single points of the layers, together and alone, in VASP (15 atoms): 588 s on 16 vCPUs (Intel Xeon).", "HSE06-D3(BJ) single point in VASP (15 atoms): 1,525 s on 32 vCPUs (AMD EPYC)."]}